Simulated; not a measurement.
{"material": "amorphous Zr₀.₉Mg₀.₁O₁.₉ on monolayer MoS₂", "family": "amorphous insulators on monolayer channels", "design": {"channel": "MoS2", "host": "Zr", "guest": "Mg", "share": 0.1, "nitrogen": 0}, "what": "one periodic stack of amorphous Zr₀.₉Mg₀.₁O₁.₉ and monolayer MoS₂, with two interfaces", "formula": "Mg4Mo12Zr35H8O78S24", "method": "A stack is periodic, with one perfect trigonal prismatic sheet of 12 formula units between the two faces of a film of the insulator. The film was melted and quenched alone by the learned potential PET-MAD, with every mass set to 25 u, and four hydrogens on each face, which extra anions balance (two H₂O in an oxide). Restraints kept it within 21 Å, the anions apart, and each hydrogen on an anion near its face. That potential, with D3's dispersion, laid the sheet on the film and set the stack's height. Then r²SCAN+rVV10 relaxed its atoms for up to about eight steps at Γ, and r²SCAN at one other k-point lined up the sheet and the film's middle by the potentials at their atoms. The insulator's edges are medians over 6 cells of the glass alone, which PET-MAD quenched and r²SCAN relaxed. They are from PBE0 with 1/ε∞ of exact exchange, in one snapshot of PET-MAD's zero-point and 300 K vibrations. The sheet is cut from the 2H crystal, as r²SCAN+rVV10 relaxes that. Its edges are the free sheet's in HSE06, each moved as spin–orbit coupling moves r²SCAN's. The code is our DFT code, but for the crystal, the spin–orbit shifts and the glass's ε∞, which are VASP's.", "check_against_measurements": {"summary": "This method failed its check, against 20 barriers for holes by photoemission on MoS₂ and WS₂ of one or more layers. A change of insulator was 1.31 eV off (root mean square), where 0.5 was allowed and predicting no change gives 1.28. The values were 1.0 eV off, and the worst, one each of TiO₂ and ZnO, 2.5 eV. Three changes of channel on silica were 0.95 eV off, against 0.57. Six conduction edges by internal photoemission were from 0.4 eV too low to 1.4 eV too high. These figures are from before hydrogen was tethered to the anions in the melt. The channel's gap, which the barrier for electrons subtracts, is unchecked, as are the density, the permittivity and the bonds.", "properties": {}}, "caveats": ["The barriers rest on the dipoles of the film's faces, which the potential and the assumed amount of hydrogen set, and the standard errors leave that out. The potential feels no long-range field, and nothing keeps a film unpolarised. So a stack's barriers are for the film's middle, between faces whose own can differ by 2 eV. An insulator that is grown on a sheet may meet it quite differently, and its screening of the sheet's gap isn't included.", "A stack has a gap if r²SCAN gives it over 0.3 eV at its one k-point. The others are averaged in, and the mean is unsound if they are the majority.", "By our own rule, a cell is partly crystallised if its cations' strongest Bragg peak is over half a perfect crystal's. Glassy ones have 0.15 to 0.4 of it, and some lie between.", "The hybrid's gaps of these glasses can miss those of real films by about 2 eV either way. Silica's is 9.9 eV against a measured 8.9 (Afanas'ev and Stesmans, 2000).", "The quick quench leaves defects in some films, such as molecules of water, or silicon with under four anions."], "against_photoemission": "This very pair wasn't compared. In the check's ZrO₂ on monolayer MoS₂, the barrier for holes is 1.51 eV below one group's measured value. In the check's ZrO₂ on multilayer MoS₂, the barrier for holes is 0.23 eV above one group's measured value. Those two groups' measurements conflict by about 1.7 eV, once the calculated change with thickness is allowed for. This design may miss by another amount.", "this_stack": {"electron_barrier_ev": 2.058, "hole_barrier_ev": 1.374, "r2scan_gap_at_one_k_point_ev": 2.113}, "mean_of_all_stacks": {"electron_barrier_ev": 2.022, "hole_barrier_ev": 1.409, "percent_with_a_gap": 100.0}, "partly_crystallised": false, "strongest_bragg_peak_of_the_cations": 0.266, "closest_pair_across_without_hydrogen": {"atoms": "S–O", "angstrom": 2.79}, "hydrogens_on_no_anion": 0, "oxygens_with_two_or_more_hydrogens": 0, "quench_ps": 14.7, "structure_from_learned_potential": {"lattice_angstrom": [[11.0, 0.0, 0.0], [-5.5, 9.526, 0.0], [0.0, 0.0, 25.314]], "sites_fractional": [["Mo", 0.1685, 0.6581, 0.0589], ["S", 0.8355, 0.3245, 0.9983], ["S", 0.8356, 0.3266, 0.1212], ["Mo", 0.3354, 0.9914, 0.0591], ["S", 0.0022, 0.6585, 0.9975], ["S", 0.0024, 0.6576, 0.1201], ["Mo", 0.1699, 0.1584, 0.0597], ["S", 0.8351, 0.8258, 0.9986], ["S", 0.8355, 0.8239, 0.1215], ["Mo", 0.3351, 0.492, 0.0596], ["S", 0.0024, 0.158, 1.0], ["S", 0.0027, 0.1586, 0.1215], ["Mo", 0.5011, 0.8247, 0.0596], ["S", 0.1681, 0.4907, 0.9981], ["S", 0.1691, 0.4933, 0.121], ["Mo", 0.5027, 0.3256, 0.0595], ["S", 0.1691, 0.9924, 0.9978], ["S", 0.17, 0.9927, 0.1202], ["Mo", 0.6685, 0.6583, 0.0597], ["S", 0.3357, 0.3253, 0.9983], ["S", 0.3355, 0.3254, 0.1208], ["Mo", 0.8345, 0.991, 0.0606], ["S", 0.502, 0.6587, 0.9982], ["S", 0.5017, 0.6589, 0.121], ["Mo", 0.669, 0.1585, 0.06], ["S", 0.3358, 0.8249, 0.9977], ["S", 0.334, 0.8243, 0.1205], ["Mo", 0.8362, 0.492, 0.059], ["S", 0.5032, 0.1591, 0.9982], ["S", 0.5016, 0.1585, 0.121], ["Mo", 0.0028, 0.825, 0.0594], ["S", 0.669, 0.4923, 0.998], ["S", 0.6707, 0.4926, 0.1205], ["Mo", 0.0021, 0.3256, 0.0602], ["S", 0.6684, 0.9914, 0.9989], ["S", 0.6673, 0.9912, 0.1214], ["Zr", 0.145, 0.2212, 0.7209], ["Zr", 0.1477, 0.9889, 0.3797], ["O", 0.9029, 0.0864, 0.3634], ["O", 0.0274, 0.3041, 0.694], ["O", 0.8325, 0.5786, 0.2809], ["O", 0.3031, 0.762, 0.4767], ["O", 0.4301, 0.6613, 0.7678], ["O", 0.9815, 0.0777, 0.7699], ["O", 0.6908, 0.1024, 0.3017], ["Zr", 0.0197, 0.2719, 0.5101], ["O", 0.7185, 0.9326, 0.7971], ["O", 0.7254, 0.6862, 0.7652], ["O", 0.9249, 0.8079, 0.6948], ["Zr", 0.2327, 0.5282, 0.7996], ["O", 0.369, 0.7668, 0.3816], ["Zr", 0.8309, 0.9748, 0.4424], ["O", 0.5796, 0.9336, 0.4682], ["O", 0.8606, 0.1334, 0.8916], ["O", 0.2013, 0.8815, 0.5592], ["Zr", 0.9045, 0.7971, 0.2686], ["Zr", 0.5891, 0.8559, 0.6269], ["O", 0.7389, 0.3418, 0.5001], ["Zr", 0.4101, 0.0128, 0.5811], ["O", 0.5871, 0.1325, 0.409], ["O", 0.2179, 0.4659, 0.3667], ["O", 0.7818, 0.5597, 0.6084], ["O", 0.5126, 0.9893, 0.6483], ["O", 0.7546, 0.9935, 0.5893], ["O", 0.7951, 0.2853, 0.6675], ["O", 0.0909, 0.5714, 0.5979], ["Zr", 0.7951, 0.5937, 0.7018], ["O", 0.5606, 0.2383, 0.5943], ["O", 0.6349, 0.7485, 0.6846], ["O", 0.012, 0.0689, 0.6594], ["Zr", 0.5059, 0.7482, 0.5042], ["O", 0.9275, 0.3661, 0.3332], ["O", 0.3131, 0.3552, 0.6674], ["O", 0.4806, 0.1754, 0.71], ["O", 0.9404, 0.7079, 0.5002], ["O", 0.5193, 0.4773, 0.2297], ["O", 0.0104, 0.0743, 0.5028], ["O", 0.6777, 0.852, 0.3848], ["Zr", 0.0572, 0.2772, 0.3371], ["O", 0.9772, 0.9117, 0.4273], ["O", 0.5093, 0.8076, 0.2959], ["Zr", 0.3041, 0.9706, 0.7375], ["Mg", 0.1718, 0.6468, 0.6695], ["O", 0.3198, 0.9683, 0.3575], ["O", 0.1455, 0.5801, 0.7451], ["Zr", 0.2064, 0.5717, 0.4371], ["O", 0.5809, 0.4709, 0.69], ["O", 0.6784, 0.5309, 0.4988], ["O", 0.5805, 0.3016, 0.309], ["O", 0.7266, 0.8076, 0.4923], ["Zr", 0.7365, 0.953, 0.3098], ["Zr", 0.4517, 0.283, 0.6479], ["O", 0.9523, 0.8634, 0.5793], ["Zr", 0.9787, 0.574, 0.3328], ["O", 0.2046, 0.0741, 0.7161], ["Zr", 0.3373, 0.3722, 0.4127], ["Zr", 0.8706, 0.5217, 0.4601], ["Zr", 0.307, 0.4598, 0.5917], ["O", 0.8794, 0.9648, 0.2596], ["O", 0.3531, 0.6115, 0.6531], ["O", 0.4779, 0.0924, 0.5085], ["O", 0.3044, 0.5711, 0.5311], ["Zr", 0.4041, 0.9464, 0.4316], ["O", 0.4312, 0.6042, 0.4384], ["Zr", 0.8113, 0.8951, 0.7311], ["O", 0.3433, 0.9437, 0.2396], ["O", 0.6915, 0.7144, 0.3036], ["Zr", 0.7603, 0.69, 0.5508], ["Zr", 0.6277, 0.1162, 0.7119], ["Zr", 0.8703, 0.1384, 0.8161], ["O", 0.4436, 0.3909, 0.5751], ["Mg", 0.5121, 0.8362, 0.8045], ["Zr", 0.6173, 0.4952, 0.2953], ["O", 0.4811, 0.9629, 0.7606], ["O", 0.1811, 0.365, 0.4589], ["O", 0.1595, 0.6648, 0.2942], ["O", 0.0868, 0.2531, 0.2638], ["O", 0.0259, 0.4735, 0.486], ["O", 0.0251, 0.8268, 0.3302], ["O", 0.8155, 0.4915, 0.7622], ["O", 0.2908, 0.0973, 0.6171], ["Zr", 0.6978, 0.251, 0.3488], ["Zr", 0.3388, 0.8363, 0.3037], ["O", 0.2298, 0.9728, 0.4507], ["Zr", 0.0675, 0.9188, 0.5051], ["O", 0.1175, 0.291, 0.5832], ["O", 0.9529, 0.5497, 0.6785], ["O", 0.205, 0.8928, 0.8042], ["Zr", 0.9022, 0.1631, 0.6313], ["Mg", 0.6728, 0.143, 0.4815], ["O", 0.3375, 0.7039, 0.8533], ["O", 0.0609, 0.6255, 0.406], ["O", 0.4149, 0.2923, 0.4606], ["Zr", 0.0922, 0.9359, 0.6408], ["O", 0.7686, 0.2146, 0.7733], ["O", 0.0491, 0.8362, 0.216], ["Zr", 0.4542, 0.5568, 0.7089], ["O", 0.7489, 0.0191, 0.6902], ["O", 0.4378, 0.8358, 0.5681], ["O", 0.4825, 0.4879, 0.3543], ["O", 0.8845, 0.2781, 0.5704], ["O", 0.2052, 0.8426, 0.6762], ["Zr", 0.9311, 0.4068, 0.7397], ["O", 0.2879, 0.3953, 0.7657], ["O", 0.8519, 0.1633, 0.4623], ["O", 0.197, 0.195, 0.3698], ["Zr", 0.5029, 0.6863, 0.36], ["Zr", 0.5467, 0.3266, 0.5196], ["O", 0.7887, 0.4636, 0.387], ["Mg", 0.2208, 0.704, 0.5474], ["Zr", 0.8865, 0.4481, 0.606], ["O", 0.5786, 0.6937, 0.5748], ["O", 0.0307, 0.3571, 0.8071], ["H", 0.1481, 0.8651, 0.2177], ["H", 0.4071, 0.0355, 0.2261], ["H", 0.448, 0.4035, 0.2086], ["H", 0.0292, 0.1623, 0.247], ["H", 0.2169, 0.8388, 0.8313], ["H", 0.7496, 0.6634, 0.7988], ["H", 0.3208, 0.7149, 0.8898], ["H", 0.8975, 0.1346, 0.9262]]}, "structure_after_r2scan": {"lattice_angstrom": [[11.0, 0.0, 0.0], [-5.5, 9.526, 0.0], [0.0, 0.0, 25.314]], "sites_fractional": [["Mo", 0.1835, 0.6441, 0.0625], ["S", 0.8504, 0.3112, 0.0015], ["S", 0.8507, 0.3115, 0.1251], ["Mo", 0.351, 0.978, 0.0619], ["S", 0.0169, 0.6444, 0.001], ["S", 0.0176, 0.6445, 0.1244], ["Mo", 0.1841, 0.1443, 0.0621], ["S", 0.85, 0.8111, 0.0017], ["S", 0.8503, 0.8097, 0.125], ["Mo", 0.3504, 0.478, 0.0628], ["S", 0.0158, 0.1436, 0.0019], ["S", 0.0179, 0.1442, 0.1248], ["Mo", 0.5169, 0.8106, 0.0628], ["S", 0.1832, 0.477, 0.0011], ["S", 0.1839, 0.4782, 0.1247], ["Mo", 0.5175, 0.3111, 0.0627], ["S", 0.1836, 0.9773, 0.0004], ["S", 0.186, 0.9795, 0.1232], ["Mo", 0.6832, 0.6439, 0.0631], ["S", 0.3512, 0.3118, 0.0009], ["S", 0.3497, 0.3101, 0.124], ["Mo", 0.8496, 0.977, 0.0636], ["S", 0.5172, 0.6442, 0.0011], ["S", 0.5166, 0.6446, 0.1247], ["Mo", 0.6841, 0.1445, 0.0632], ["S", 0.3505, 0.8102, 0.0006], ["S", 0.3499, 0.8111, 0.1241], ["Mo", 0.8507, 0.4778, 0.0629], ["S", 0.5188, 0.1452, 0.0009], ["S", 0.5164, 0.144, 0.1244], ["Mo", 0.0176, 0.8113, 0.0628], ["S", 0.6841, 0.478, 0.0012], ["S", 0.6841, 0.4773, 0.1246], ["Mo", 0.0169, 0.3112, 0.0632], ["S", 0.6835, 0.9773, 0.0018], ["S", 0.6828, 0.9771, 0.1252], ["Zr", 0.1393, 0.2269, 0.719], ["Zr", 0.1433, 0.9934, 0.3787], ["O", 0.8999, 0.0905, 0.3619], ["O", 0.0205, 0.3089, 0.6918], ["O", 0.8301, 0.5825, 0.279], ["O", 0.2988, 0.766, 0.475], ["O", 0.4238, 0.6663, 0.7668], ["O", 0.9727, 0.0832, 0.7676], ["O", 0.6861, 0.1035, 0.3006], ["Zr", 0.0162, 0.2772, 0.5083], ["O", 0.7123, 0.9368, 0.7977], ["O", 0.7214, 0.6891, 0.7652], ["O", 0.9175, 0.8138, 0.6935], ["Zr", 0.228, 0.5344, 0.7993], ["O", 0.3668, 0.7719, 0.3799], ["Zr", 0.8254, 0.9786, 0.4408], ["O", 0.576, 0.9377, 0.4669], ["O", 0.8559, 0.1382, 0.893], ["O", 0.1973, 0.8859, 0.558], ["Zr", 0.9032, 0.8002, 0.2669], ["Zr", 0.5831, 0.8582, 0.6261], ["O", 0.7355, 0.346, 0.4987], ["Zr", 0.4053, 0.0166, 0.5802], ["O", 0.5832, 0.1362, 0.4074], ["O", 0.2171, 0.4712, 0.365], ["O", 0.7743, 0.5615, 0.6074], ["O", 0.5073, 0.9918, 0.6473], ["O", 0.7501, 0.9931, 0.5883], ["O", 0.7867, 0.2891, 0.6662], ["O", 0.0856, 0.5738, 0.5963], ["Zr", 0.7905, 0.5984, 0.7005], ["O", 0.5566, 0.2417, 0.5926], ["O", 0.6283, 0.7519, 0.6845], ["O", 0.0147, 0.0804, 0.6558], ["Zr", 0.5014, 0.7522, 0.5031], ["O", 0.925, 0.3695, 0.3313], ["O", 0.309, 0.3602, 0.6658], ["O", 0.4754, 0.179, 0.708], ["O", 0.937, 0.7113, 0.4992], ["O", 0.5103, 0.4759, 0.2296], ["O", 0.0067, 0.0797, 0.5018], ["O", 0.674, 0.856, 0.3831], ["Zr", 0.0554, 0.2814, 0.3362], ["O", 0.9722, 0.9157, 0.4264], ["O", 0.5059, 0.8101, 0.2943], ["Zr", 0.2981, 0.9761, 0.7367], ["Mg", 0.1664, 0.6509, 0.6683], ["O", 0.3145, 0.9713, 0.3572], ["O", 0.1396, 0.5834, 0.7441], ["Zr", 0.2037, 0.5761, 0.4359], ["O", 0.5757, 0.4752, 0.6896], ["O", 0.675, 0.5353, 0.4977], ["O", 0.5791, 0.3053, 0.3072], ["O", 0.7222, 0.8113, 0.4914], ["Zr", 0.7325, 0.9542, 0.3078], ["Zr", 0.4494, 0.2898, 0.646], ["O", 0.9476, 0.8665, 0.5782], ["Zr", 0.9761, 0.5777, 0.3313], ["O", 0.1968, 0.0782, 0.7167], ["Zr", 0.3352, 0.3775, 0.4116], ["Zr", 0.8674, 0.5262, 0.4586], ["Zr", 0.3041, 0.4662, 0.5903], ["O", 0.8772, 0.9676, 0.2579], ["O", 0.3488, 0.6174, 0.6521], ["O", 0.4728, 0.0953, 0.5069], ["O", 0.2993, 0.5746, 0.5288], ["Zr", 0.3999, 0.9522, 0.4312], ["O", 0.428, 0.6084, 0.4371], ["Zr", 0.8013, 0.897, 0.7321], ["O", 0.3436, 0.9557, 0.2408], ["O", 0.6902, 0.7185, 0.3023], ["Zr", 0.7558, 0.6944, 0.5496], ["Zr", 0.6229, 0.1207, 0.7106], ["Zr", 0.8662, 0.1438, 0.8164], ["O", 0.4385, 0.3938, 0.5734], ["Mg", 0.5051, 0.8415, 0.8041], ["Zr", 0.6151, 0.4987, 0.2944], ["O", 0.4754, 0.9688, 0.7597], ["O", 0.1761, 0.3683, 0.4564], ["O", 0.1566, 0.669, 0.2925], ["O", 0.0853, 0.2534, 0.2631], ["O", 0.0221, 0.478, 0.4846], ["O", 0.0212, 0.8304, 0.3294], ["O", 0.8086, 0.493, 0.7604], ["O", 0.2879, 0.1007, 0.6175], ["Zr", 0.6953, 0.2535, 0.3473], ["Zr", 0.3357, 0.8399, 0.3033], ["O", 0.2248, 0.9779, 0.4498], ["Zr", 0.0623, 0.923, 0.5039], ["O", 0.1157, 0.2992, 0.5807], ["O", 0.9478, 0.5532, 0.677], ["O", 0.1983, 0.8951, 0.8033], ["Zr", 0.896, 0.165, 0.6299], ["Mg", 0.6693, 0.1471, 0.4804], ["O", 0.3341, 0.711, 0.8528], ["O", 0.0571, 0.6291, 0.4044], ["O", 0.4128, 0.2963, 0.4589], ["Zr", 0.087, 0.941, 0.6401], ["O", 0.7653, 0.2172, 0.772], ["O", 0.0541, 0.843, 0.2167], ["Zr", 0.4472, 0.56, 0.7082], ["O", 0.7437, 0.0223, 0.6892], ["O", 0.4337, 0.8403, 0.5665], ["O", 0.4808, 0.492, 0.3532], ["O", 0.8785, 0.2798, 0.5694], ["O", 0.1994, 0.8469, 0.6756], ["Zr", 0.9262, 0.4107, 0.7385], ["O", 0.2819, 0.4016, 0.7634], ["O", 0.8479, 0.1676, 0.4606], ["O", 0.1942, 0.1999, 0.3692], ["Zr", 0.4987, 0.6893, 0.3586], ["Zr", 0.5436, 0.3308, 0.5182], ["O", 0.7852, 0.4673, 0.3851], ["Mg", 0.2147, 0.7081, 0.5458], ["Zr", 0.8806, 0.4503, 0.6047], ["O", 0.5714, 0.6947, 0.5739], ["O", 0.027, 0.3596, 0.8055], ["H", 0.1547, 0.8791, 0.2206], ["H", 0.4029, 0.0538, 0.233], ["H", 0.4255, 0.3973, 0.2162], ["H", 0.0251, 0.1601, 0.2481], ["H", 0.2174, 0.8515, 0.8324], ["H", 0.7398, 0.6647, 0.7996], ["H", 0.3159, 0.7225, 0.8891], ["H", 0.8979, 0.1278, 0.9247]]}, "definitions": "The barrier for holes is the channel's valence edge less the insulator's, and that for electrons is the insulator's conduction edge less the channel's. By our own rule, the glass's valence edge passes over one filled level for every 20 anions, which in oxides usually puts it 0.2 to 0.7 eV under the highest, and with nitrogen can put it further. Its conduction edge passes over up to as many empty levels that are spread over fewer than ten atoms.", "run_times": ["r²SCAN and HSE06 on the channel in our DFT code, 2 runs (3 to 12 atoms): 8 to 30 s each on 16 vCPUs (AMD EPYC, Intel Xeon).", "melt, quench and vibrations of the glass with PET-MAD, 6 runs (104 atoms): 2,527 to 2,628 s each on 4 vCPUs (AMD EPYC).", "r²SCAN relaxation of the glass in our DFT code, 6 runs (104 atoms): 164 to 568 s each on 16 vCPUs (AMD EPYC).", "levels of the glass in our DFT code, once with HSE06 and twice with dielectric-dependent PBE0, 6 runs (104 atoms): 197 to 679 s each on 16 vCPUs (AMD EPYC, Intel Xeon).", "melt and quench of the film with PET-MAD, 16 runs (125 atoms): 1,475 to 3,517 s each on 4 vCPUs (AMD EPYC).", "relaxation of the sheet on the film with PET-MAD and D3, 16 runs (161 atoms): 392 to 826 s each on 4 vCPUs (AMD EPYC).", "r²SCAN+rVV10 relaxation of the stack in our DFT code, 16 runs (161 atoms): 52 to 155 s each on 16 vCPUs (AMD EPYC, Intel Xeon)."]}